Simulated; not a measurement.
{"formula": "Bi3O4Cl", "space_group": "C2/c", "property": "electronic permittivity and Born charges", "method": {"name": "HSE06 perturbation theory, with the ions held, on the structure from r²SCAN", "program": "dft", "known_error": "In our tests of HSE06 on 19 crystals without moments, the electronic permittivity was typically 2% from the measured one, and at worst 35% too low."}, "notes": ["Those differ slightly, which adds to the error of any difference between the runs, and can by itself fail a check.", "The indices and the reflectance, at normal incidence, hold well below the gap and above the vibrations, and the polarisability is by Clausius and Mossotti's relation. A single permittivity is a mean over directions, and the single index and the reflectance follow from the mean electronic permittivity. The principal indices are listed lowest first, and the birefringence is their spread.", "Tensors have x along a and y in the plane of a and b, and a Born tensor is that of the atom at its site's listed position, with a row for each direction of the field. An element's sites are numbered in the structure's order.", "The structure's stability wasn't tested in HSE06.", "The values leave out spin–orbit coupling.", "The remaining notes are on the crystal's structure and ground state.", "With spin–orbit coupling a gap in r²SCAN is usually too narrow, so it needn't be nearer the real one than the gap without."], "caution": "Some of these results are doubtful; see the notes after them.", "structure": {"cell": {"a": 19.452, "b": 5.692, "c": 5.73, "beta": 105.69}, "sites": [["Bi", "4e", 0, 0.704, 0.25], ["Bi", "8f", 0.1455, 0.2051, 0.4365], ["O", "8f", 0.0648, 0.4312, 0.4829], ["O", "8f", 0.0927, 0.039, 0.1082], ["Cl", "4c", 0.25, 0.25, 0]], "relaxed_in": "r²SCAN", "starting_structure": "a measured one from the Crystallography Open Database"}, "values": {"electronic_permittivity": 4.73, "refractive_index": 2.18, "principal_refractive_indices": [2.155, 2.165, 2.208], "birefringence": 0.053, "reflectance_below_the_gap": 0.137, "electronic_polarisability_Å3_per_formula_unit": 20.2, "electronic_permittivity_tensor": [[4.67, 0, -0.07], [0, 4.69, 0], [-0.07, 0, 4.85]], "born_charges_e": [{"site": "Bi1", "mean": 4.54, "tensor": [[4.29, 0, -0.19], [0, 4.41, 0], [-0.09, 0, 4.91]]}, {"site": "Bi2", "mean": 3.8, "tensor": [[3.6, -0.58, -0.34], [-0.33, 3.87, 0.47], [-0.32, 0.16, 3.93]]}, {"site": "O1", "mean": -2.64, "tensor": [[-3.07, 1.01, 0.46], [1.5, -2.7, 0.44], [0.36, 0.97, -2.15]]}, {"site": "O2", "mean": -2.5, "tensor": [[-1.78, 0.22, 0.11], [0.27, -2.45, -0.63], [0.1, -1.19, -3.28]]}, {"site": "Cl", "mean": -1.85, "tensor": [[-1.8, -0.54, -0.28], [-0.41, -1.85, -0.2], [-0.17, -0.11, -1.9]]}]}, "ground_state": {"method": "r²SCAN", "program": "dft", "energy_above_hull_meV_per_atom": 2, "magnetic_order": "none"}, "notes_on_the_results": {"notes": ["The field's k-mesh was a little too coarse. So HSE06's response is corrected by two thirds of the change that r²SCAN shows from that mesh to a converged one, since HSE06's electronic permittivity changed by about that share in our tests. Uncorrected, the mean electronic permittivity is 4.62.", "The remaining notes are on the crystal's structure and ground state.", "Without spin–orbit coupling, a wide gap in r²SCAN of an oxide of Bi is typically within about 10% of the measured edge of absorption."]}, "run_times": {"this_property": ["HSE06 single point (16 atoms, 9 k-points): 6 s on 16 vCPUs (AMD EPYC).", "HSE06 DFPT permittivity and Born charges with their ground state (16 atoms, 9 k-points): 6.2 min on 16 vCPUs (AMD EPYC).", "r²SCAN DFPT permittivity and Born charges with their ground state (16 atoms, 9 k-points): 2.3 min on 4 vCPUs (AMD EPYC).", "r²SCAN DFPT permittivity and Born charges with their ground state (16 atoms, 36 k-points, further k-points of its own for the field's response): 21 s on 16 vCPUs (AMD EPYC).", "Together these used 1.9 vCPU-hours."]}}